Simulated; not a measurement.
{"material": "Im-3m Cr(111) on P-3m1 La₂O₂S(0001)", "family": "metals on semiconductors and insulators", "design": {"substrate": "La2O2S", "film": "Cr", "fit": 1}, "method": "One abrupt interface between two stoichiometric slabs in vacuum, at 0 K, with the film strained to the substrate. Indices are on the axes of each space group's standard setting. Each crystal was relaxed beforehand in r²SCAN+rVV10 in VASP. The learned potential PET-MAD ranked its faces and endings, and with D3 chose the arrangement, and but for magnetic metals and some other magnets set the film's thinning and inner displacements and each slab's far face, which DFT holds as they are. r²SCAN+rVV10 in our DFT code (PAW, 480 eV, dipole correction) relaxed up to 6 Å on each side of the interface, and the same atoms of each slab alone, for up to three pairs of endings. The values are those of the pair with the highest work of separation less the cost of its two cuts, which is the potential's less what the bare slabs gain in DFT. Band edges are those of the unstrained bulk crystals in HSE06, plus any spin–orbit shift from r²SCAN in VASP, lined up by the atoms' potentials in each slab's middle, and followed to the interface along any field there.", "check_against_measurements": {"summary": "The barriers were compared with published measurements on 249 pairs, whatever face was measured and with a pair's two barriers related by its measured gap, and were 0.45 eV off for electrons and 0.53 for holes (root mean square), with the largest misses on wide gaps. Their differences between two substrates under one metal beat predicting none, though for electrons only narrowly without the gaps of over 5 eV, but those between two metals on one substrate didn't: they were 0.44 eV off against 0.38, though 70% of those measured at 0.2 eV or more had the right sign. The works were compared with those of 62 pairs, mostly from liquid drops on ceramics or glass and then raised by 28% (the median by which the solid metals' calculated surface energies exceed their liquids' measured surface tensions), and were 0.76 J/m² too high on average, most of all on nitrides, SiC and diamond, and their differences were worse than predicting none (1.04 against 0.54 J/m²). The dipole is unchecked. Where two metals' barriers were calculated to differ by 0.65 eV or more, the measured difference was typically a third of that, so a ranking of metals is the calculation's, and may not hold in real contacts. The 25 electron barriers that were calculated at 0.6 eV or less, with 1.5 eV or more for holes, were 0.5 eV too low on average. About a fifth of the library was added after this comparison: most of its magnets, ordered alloys and semimetals, every crystal of over 24 atoms, and those with Pr, Nd or a noble gas. Eleven electron barriers with those metals, seven of them Cr's, were then 0.77 eV off, or 0.43 without Cr on BN, which was 2.2 eV too low. Three more were stopped unfinished.", "properties": {"electron barrier": {"bar": "missed, with an error in a change of substrate of 0.63 eV, against a bar of 0.40 and 1.31 for predicting no change", "least_change_taken_as_resolved": "0.65 eV"}, "hole barrier": {"bar": "missed, with an error in a change of substrate of 0.80 eV, against a bar of 0.40 and 1.71 for predicting no change", "least_change_taken_as_resolved": "0.8 eV"}}, "failed": {"a barrier's change between two metals on one substrate": "an error of 0.44 eV, against a bar of 0.40 and 0.38 for predicting no change", "work of separation": "an error in a change of 1.04 J/m², against a bar of 0.45 and 0.54 for predicting no change"}}, "known_limit": "Against measurements of liquid metals on crystals with a gap, this method's works of separation did worse than predicting no change. They are those of ideal, clean faces, and can be many times the measured ones, above all on diamond, SiC and nitrides.", "warnings": ["r²SCAN makes chromium's moments several times too large, and its real order is a spin-density wave, so these values needn't be real chromium's.", "Chromium's calculated lattice constant is 2.3% over the measured one, so the strains aren't real chromium's.", "Nothing tests how far the two crystals would react in time, or whether this interface could be grown. Other faces, endings or oxygen contents can give very different values."], "substrate": {"formula": "La2O2S", "space_group": "P-3m1", "lattice_lengths_A": [4.042, 4.042, 6.931], "face": "(0001)", "cells_in_the_ending": 1, "outer_planes_before_relaxing": "O, La at 0.6 Å, S at 2.6 Å", "on_the_relaxed_bare_face": "each element's outermost atom lies at a depth of 0.0 Å for O, 0.6 Å for La and 2.5 Å for S", "hse06_gap_eV": 4.08, "r2scan_rvv10_gap_without_spin_orbit_coupling_eV": 3.34, "spin_orbit_coupling_included": true, "bare_ionisation_energy_eV": 5.58, "bare_electron_affinity_eV": 1.5}, "film": {"formula": "Cr", "space_group": "Im-3m", "lattice_lengths_A": [2.951, 2.951, 2.951], "face": "(111)", "cells_in_the_ending": 1, "outer_planes_before_relaxing": "Cr, Cr at 0.9 Å, Cr at 1.7 Å, Cr at 2.6 Å", "space_group_note": "The group is that without the spins. The cell was relaxed in a magnetic order of lower symmetry.", "note": "The lattice lengths are the unstrained crystal's, and the bare levels the strained film's.", "bare_work_function_eV": 3.67}, "fit": "1 cell of Cr(111) on 1 of La₂O₂S(0001), with [01-1] along [11-20], in 14.2 Å² and 29 atoms; the film is strained by −3.1% and −3.1% in the plane and +3.4% along its normal", "values": {"electron_barrier_eV": 1.29, "hole_barrier_eV": 2.8, "work_of_separation_J_per_m2": 2.5, "shortest_distance_across_A": 1.89, "interface_dipole_eV": 0.89}, "standard_errors": {}, "definitions": {"electron_barrier_eV": "The substrate's conduction edge less the Fermi level.", "hole_barrier_eV": "The Fermi level less the substrate's valence edge.", "work_of_separation_J_per_m2": "The energy to part the interface into two relaxed slabs, with the film still strained.", "shortest_distance_across_A": "The shortest distance between an atom of the substrate and one of the film.", "interface_dipole_eV": "How far joining raises the film's levels against the substrate's, from where a common vacuum level puts them."}, "search": ["the learned potential PET-MAD, with D3's dispersion, relaxed 32 placings, and has a work of separation of 3.21 J/m² for this one", "La₂O₂S ends, before relaxing and in one cell of its face, in O, La at 0.6 Å, S at 2.6 Å", "Cr ends, before relaxing and in one cell of its face, in Cr, Cr at 0.9 Å, Cr at 1.7 Å, Cr at 2.6 Å", "the potential has no spin, and was given V in place of Cr", "in the search, magnetic Cr kept its bulk's structure throughout"], "other_endings": [], "bonding": "shortest distance across 1.89 Å (Cr–O, the film's atom first); contacts within 1.17 times their covalent radii and 0.7 Å of both atoms' shortest: Cr–O 7.1 per nm² at 1.89 Å", "magnetism": ["bulk Cr is antiferromagnetic, with 2.7 µB on Cr, which came lowest from 3 collinear starts in VASP's r²SCAN before it was relaxed, by 293 meV for each magnetic atom; longer and non-collinear orders weren't tried, and the real crystal's may differ", "in our DFT code's spheres, which differ from VASP's, its magnetic atoms nearest the interface have 2.2 to 2.7 µB on Cr, against 2.8 to 3.2 µB on Cr at the bare face; inside the slab they have 2.3 µB on Cr", "Cr's cells are counted as magnetic ones, and its slab's moments needn't cancel", "with spins started as in the bulk, the joined cell has −0.3 µB, and its parts −0.2"], "moments_of_the_structures_atoms_bohr_magnetons": [0.0, 0.0, 0.0, -0.0, -0.0, -0.0, -0.0, -0.0, 0.0, -0.0, -0.0, -0.0, -0.0, 0.0, -0.04, -3.1, 2.9, -2.29, 2.47, -2.31, 2.34, -2.27, 2.25, -2.29, 2.2, -2.36, 2.23, -2.68, 2.21], "structure": {"cell_A": [[4.042, 0.0, 0.0], [-2.021, 3.501, 0.0], [0.0, 0.0, 46.08]], "symbols": "O La S La O O La S La O O La S La O Cr Cr Cr Cr Cr Cr Cr Cr Cr Cr Cr Cr Cr Cr", "substrate_atoms": 15, "positions_from_the_learned_potential_A": [[-0.01, 2.33, 6.97], [2.02, 1.16, 7.54], [4.04, 0.0, 9.5], [-0.01, 2.33, 11.46], [2.02, 1.17, 12.09], [-0.0, 2.33, 13.87], [2.02, 1.17, 14.51], [0.0, 0.0, 16.45], [-0.0, 2.33, 18.39], [2.02, 1.17, 19.02], [-0.0, 2.33, 20.8], [2.02, 1.16, 21.41], [2.02, 3.5, 23.39], [-0.0, 2.33, 25.28], [2.02, 1.16, 25.82], [2.02, 3.49, 39.11], [2.02, 1.16, 38.23], [-0.0, 2.33, 37.35], [2.02, 3.49, 36.47], [2.02, 1.16, 35.59], [-0.0, 2.33, 34.71], [2.02, 3.49, 33.83], [2.02, 1.16, 32.94], [-0.0, 2.33, 32.06], [2.02, 3.49, 31.18], [2.02, 1.16, 30.3], [-0.0, 2.33, 29.42], [2.02, 3.49, 28.54], [2.02, 1.16, 27.66]], "relaxed_positions_A": [[-0.01, 2.33, 6.97], [2.02, 1.16, 7.54], [4.04, 0.0, 9.5], [-0.01, 2.33, 11.46], [2.02, 1.17, 12.09], [0.0, 2.33, 13.87], [2.02, 1.17, 14.51], [0.0, 0.0, 16.45], [0.0, 2.33, 18.39], [2.02, 1.17, 19.02], [0.0, 2.33, 20.8], [2.02, 1.17, 21.44], [2.02, 3.5, 23.38], [-0.0, 2.33, 25.32], [2.02, 1.16, 25.82], [2.02, 3.5, 39.05], [2.02, 1.16, 38.17], [-0.01, 2.33, 37.29], [2.02, 3.5, 36.41], [2.02, 1.16, 35.53], [-0.01, 2.33, 34.65], [2.02, 3.5, 33.76], [2.02, 1.16, 32.92], [-0.0, 2.33, 32.05], [2.02, 3.5, 31.19], [2.02, 1.16, 30.34], [-0.0, 2.33, 29.43], [2.02, 3.5, 28.63], [2.02, 1.16, 27.71]], "largest_force_eV_per_A": 0.023}, "run_times": ["structure search with the learned potential PET-MAD and D3 (29 atoms): 66 s on 16 vCPUs (AMD EPYC).", "r²SCAN+rVV10 potentials and edges of a bulk crystal in our DFT code (5 atoms): 5 s on 16 vCPUs (AMD EPYC).", "HSE06 band edges of a bulk crystal in our DFT code (5 atoms): 8 s on 16 vCPUs (AMD EPYC).", "r²SCAN+rVV10 relaxation of a slab in our DFT code, 3 runs (14 to 29 atoms): 41 to 317 s each on 16 vCPUs (AMD EPYC, Intel Xeon).", "r²SCAN+rVV10 single point of a slab in our DFT code, 3 runs (14 to 29 atoms): 28 to 322 s each on 16 vCPUs (Intel Xeon)."]}